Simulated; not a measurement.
{"formula": "Mg4Ta2O9", "space_group": "P-3c1", "property": "the electronic and static permittivities, Born charges and optical vibrations at Γ", "method": {"name": "the dielectric response, starting from the crystal as relaxed in HSEsol", "program": "our DFT code", "run_in": "HSEsol", "by_quantity": ["birefringence: HSEsol, of the electrons alone, at long wavelengths; in size", "refractive index: HSEsol, of the electrons alone, at long wavelengths"], "in_general": "Perturbation theory gives the electronic permittivity and, except in most magnets, the Born charges. Where it can't take the ground state's functional, another stands in. Harmonic vibrations give the ions' part. Against measurements, r²SCAN's electronic permittivity was typically 5% off (HSE06's 2%), at worst 31% high or 66% low, and the top frequency 3%. Across 120 crystals, r²SCAN's static permittivity was typically 4% off below 20, and 21% above. Our DFT code gives the electrons' response and force constants. A repeat uses VASP. Our own scripts take slopes where runs give only forces or Berry phases, impose symmetry and sum rules, find the modes, and apply Gonze and Lee's formulas."}, "caution": "Some of these results are doubtful; see the notes after them.", "structure": {"cell": {"a": 5.125, "c": 13.921}, "sites": [["Mg", "4d", "1/3", "2/3", 0.0163], ["Mg", "4d", "1/3", "2/3", 0.3093], ["Ta", "4c", 0, 0, 0.1426], ["O", "6f", 0.2874, 0, 0.25], ["O", "12g", 0.0291, 0.347, 0.9153]], "relaxed_in": "HSEsol", "starting_structure": "a measured one from the Crystallography Open Database"}, "values": {"electronic_permittivity": 3.49, "static_permittivity": 11.6, "refractive_index": 1.869, "birefringence": 0.021, "lowest_optical_vibration_at_Γ_in_cm⁻¹": 79, "highest_vibration_at_Γ_without_the_longitudinal_shift_in_cm⁻¹": 840, "highest_vibration_at_Γ_with_the_longitudinal_shift_in_cm⁻¹": 840}, "notes_on_the_results": {"notes": ["Our DFT code calculated the response to a field and the vibrations at Γ by perturbation theory in HSEsol, for the relaxed crystal. The field's k-mesh was a little too coarse. So the response is corrected by two thirds of the change that r²SCAN shows from that mesh to a converged one, since HSE06's electronic permittivity changed by about that share in our tests. Uncorrected, its mean is 3.48.", "Electronic permittivity ε∞, with the ions held: 3.52 in the plane of a and b and 3.44 along c, with a mean of 3.49. Well below the gap and above the vibrations, the mean gives a refractive index of 1.869, and the birefringence is 0.021, with the lower index for a field along c.", "Born charges in e, as means over directions: Mg1 +2.43, Mg2 +2.08 (principal values +1.61, +2.31 and +2.31), Ta +5.22, O1 −2.14 (principal values −2.65, −2.39 and −1.39), O2 −2.17 (principal values −3.55, −1.63 and −1.35).", "Static permittivity, with the ions free and the cell held: 11.2 in the plane of a and b and 12.5 along c, with a mean of 11.6. Of the 8.11 that the ions add to the mean, 1.55 comes from the vibration at 297 cm⁻¹ (kinetic energy 75% O and 19% Mg), 1.16 from that at 304 cm⁻¹ (57% O and 42% Mg) and 0.78 from that at 393 cm⁻¹ (83% O and 16% Mg). The polar vibrations' mean frequency, weighted by what each adds and taken over inverse squares, is 353 cm⁻¹. That leaves out those under 223 cm⁻¹, which together add only 0.09.", "Optical vibrations at Γ, without the longitudinal shift, run from 79 to 840 cm⁻¹, and number 87. The lowest one's kinetic energy is 70% Ta, 16% O and 14% Mg, and the highest one's 97% O. With the field that a long polar wave brings, the polar vibrations reach 830 cm⁻¹ at most, so the highest frequency is still the 840 of one that isn't polar."], "on_the_method": {"caveats": ["Our DFT code calculated the response to a field and the vibrations at Γ by perturbation theory in HSEsol, for the relaxed crystal. The field's k-mesh was a little too coarse. So the response is corrected by two thirds of the change that r²SCAN shows from that mesh to a converged one, since HSE06's electronic permittivity changed by about that share in our tests."]}}, "run_times": {"this_calculation": ["Our DFT code, HSEsol DFPT Γ-point phonons with their ground state (30 atoms, 36 k-points): 22 min on 32 vCPUs (AMD EPYC).", "Our DFT code, HSEsol single point (30 atoms, 9 k-points): 27 s on 16 vCPUs (Intel Xeon).", "Our DFT code, HSEsol DFPT permittivity and Born charges with their ground state (30 atoms, 9 k-points): 2.5 min on 16 vCPUs (AMD EPYC).", "Our DFT code, r²SCAN DFPT permittivity and Born charges with their ground state, 2 runs (30 atoms): 20 s (9 k-points) and 71 s (36 k-points, 36-point k-mesh for the field's response in a reduced basis) on 16 vCPUs (AMD EPYC).", "Together these used 13 vCPU-hours."]}}